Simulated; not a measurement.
{"formula": "Ta3MoCo2", "space_group": "Fmm2", "property": "Bader charges", "method": {"name": "r²SCAN, with Bader's analysis of the density", "program": "our DFT code", "known_error": "In our tests on over 100 crystals, our DFT code's and VASP's mean charges of an element differed by 0.01 e in the median, and by about 0.3 e at most, in perchlorates, where our DFT code's match a calculation with all the electrons."}, "notes": ["Sites are numbered by element in the order of the structure's list, and are given only where an element's atoms differ by 0.05 e or more.", "A Bader charge is not an oxidation state: in a salt it's usually smaller, and in an alloy it also counts how the atoms share the space.", "Our own script averages the atoms' charges, and gives any maximum of the density on a bond between two like atoms of a non-metal or metalloid to those atoms.", "Electrons between the atoms, as in an electride, count as an atom's unless the density has a maximum there.", "The values leave out spin–orbit coupling.", "The remaining notes are on the crystal's structure and ground state.", "r²SCAN puts the magnetic metals Cr, Fe and Co too low in energy beside many of their compounds, so one that has been made can seem unstable, most of all where that element is among its competing phases."], "values": {"mean_charges_e": {"Ta": 0.77, "Mo": 0.02, "Co": -1.17}, "charges_of_unlike_sites_e": {"Ta1": 0.85, "Ta2": 0.74}, "mean_basin_volumes_Å3": {"Ta": 15.3, "Mo": 16.7, "Co": 13.6}}, "structure": {"cell": {"a": 4.91, "b": 8.639, "c": 8.449}, "sites": [["Ta", "4a", 0, 0, 0], ["Ta", "8c", 0, 0.1611, 0.3416], ["Mo", "4a", 0, 0, 0.6804], ["Co", "8b", 0.25, 0.25, 0.0915]], "relaxed_in": "r²SCAN", "starting_structure": "a calculated one from the Materials Project"}, "ground_state": {"method": "r²SCAN", "program": "our DFT code", "energy_above_hull_meV_per_atom": 85, "magnetic_order": "none"}, "run_times": {"this_property": ["Our DFT code, r²SCAN single point with Bader charges (6 atoms, 10×10×10 k-mesh): 38 s on 4 vCPUs (AMD EPYC)."]}}